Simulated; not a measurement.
{"material": "Li(110) on BaO-ended BaZrO₃(001) (cubic perovskite structure)", "family": "metal films on oxides and halides", "design": {"metal": "Li(110)", "substrate": "BaZrO3(001):BaO"}, "interface": "Li(110) on BaO-ended BaZrO₃(001) (cubic perovskite structure)", "metal_structure": "bcc", "model": "A clean film on a clean face, at 0 K. It is strained to a common cell with at least six of its atoms to a layer, and never to a smaller one or a multiple of that, even where the two lattices match, so it usually meets the face at many different sites. The work of adhesion is the work to part them, or twice the metal's surface energy if that is less. The contact angle follows from it by the Young–Dupré equation.", "method": "r²SCAN+rVV10 with PAW at 450 eV, in the DFT code. The learned potential PET-MAD searched for the face's reconstruction and the film's placing, and DFT relaxed the lowest that it found, with the ceramic's lower half held and the film's outer layers rigid. There is no dipole correction. Each material's crystal and surface energy, and an insulator's band edges, were calculated once beforehand, and aren't among this design's timed runs.", "check_against_measurements": {"summary": "The work of adhesion was compared with published wetting, mostly read at second hand (Harding 1970, Ogino 1973, Li 1992, Gladkikh 2015, and others). Nearly all is of liquid drops, whose works were divided by 0.78, the median ratio of the liquids' measured tensions to the calculated surface energies. On 46 pairs, changes were 0.73 J/m² off, against 0.84 for predicting none, but changes of substrate alone were no better than predicting none, and Fe, Co and Ni on silica came out about 1 J/m² too low. So the least change is supported only for a change of metal. A single contact angle, fitted to all pairs, does better, at 0.60. Pairs that reacted in the laboratory were left out, though some are allowed here, such as Ti on MgO. The angle was not scored, and the height and the barrier are unchecked. Three pairs that were found later, on Y₂O₃ and BaTiO₃, were missed by 0.4 to 0.6 J/m², and leave those figures nearly as they are. Only 16 of the listed crystals were compared, so the rest are unchecked, as are films of Sb, Bi and compounds.", "properties": {"work of adhesion": {"bar": "missed, with an error in a change of 0.73 J/m² where at most 0.45 was allowed, and 73% of signs right where 80% were needed", "least_change_taken_as_resolved": "0.8 J/m²"}}, "failed": {"a work of adhesion's change between two substrates": "an error in a change of 0.68 J/m², against a bar of 0.45 and 0.60 for predicting no change"}}, "warnings": ["A barrier below about 1 eV may be no barrier at all, since r²SCAN's Fermi level stops near its own conduction edge, which lies up to 0.8 eV below HSE06's."], "caution": "Some of these results are doubtful; see the notes after them.", "work_of_adhesion_J_per_m2": 0.77, "work_to_part_J_per_m2": 0.77, "work_to_part_before_sides_relax_J_per_m2": 1.08, "work_to_part_by_PET_MAD_J_per_m2": 0.7, "given_back_as_sides_relax_J_per_m2": {"film": 0.3, "ceramic": 0.01}, "contact_angle_degrees": 66, "metal_surface_energy_J_per_m2": 0.55, "ceramic_surface_energy_mean_of_both_faces_J_per_m2": 1.36, "first_layer_above_highest_ceramic_atom_angstrom": 2.62, "first_layer_to_nearest_ceramic_atom": {"Li–Ba": {"least_angstrom": 3.46, "mean_angstrom": 3.54, "film_atoms": 10, "film_atoms_near_the_least": 10, "near_means_within_angstrom": 0.35}, "Li–O": {"least_angstrom": 1.85, "mean_angstrom": 3.05, "film_atoms": 10, "film_atoms_near_the_least": 5, "near_means_within_angstrom": 0.35}, "Li–Zr": {"least_angstrom": 3.91, "mean_angstrom": 4.96, "film_atoms": 10, "film_atoms_near_the_least": 5, "near_means_within_angstrom": 0.35}}, "in_the_top_angstrom_of_a_cell_of_the_bare_face": "1 O and 1 Ba", "area_angstrom2": 87.9, "film_principal_strains": [0.0321, -0.0018], "angle_as_laid_between_film_shortest_in_plane_bond_and_face_shortest_repeat_degrees": 15.9, "k_mesh": [4, 2, 1], "electron_barrier_with_HSE06_edges_eV": 0.7, "ceramic_HSE06_gap_on_its_mesh_eV": 4.71, "barrier_range_over_the_middle_atoms_eV": 0.64, "barrier_definition": "The bulk's HSE06 conduction edge, lined up on the electrostatic potential at the slab's middle atoms, less the slab's r²SCAN+rVV10 Fermi level. The range is the span of those atoms' line-ups. That span is between single sites of a thin, relaxed slab, and isn't the mean's error. In 173 test designs the innermost atoms alone moved the mean by at most about 0.25 eV.", "bulk_HSE06_and_r2SCAN_edges_seconds_on_16_CPUs": 10, "structure_relaxed_by_PET_MAD": {"cell_angstrom": [[4.193, 4.193, 0.0], [-12.58, 8.387, 0.0], [0.0, 0.0, 27.343]], "elements": ["Ba", "Ba", "Ba", "Ba", "Ba", "O", "O", "O", "O", "O", "Zr", "Zr", "Zr", "Zr", "Zr", "O", "O", "O", "O", "O", "O", "O", "O", "O", "O", "Ba", "Ba", "Ba", "Ba", "Ba", "O", "O", "O", "O", "O", "Zr", "Zr", "Zr", "Zr", "Zr", "O", "O", "O", "O", "O", "O", "O", "O", "O", "O", "Li", "Li", "Li", "Li", "Li", "Li", "Li", "Li", "Li", "Li", "Li", "Li", "Li", "Li", "Li", "Li", "Li", "Li", "Li", "Li", "Li", "Li", "Li", "Li", "Li", "Li", "Li", "Li", "Li", "Li", "Li", "Li", "Li", "Li", "Li", "Li", "Li", "Li", "Li", "Li"], "positions_angstrom": [[-8.402, 8.369, 11.54], [-4.204, 4.191, 11.522], [-4.2, 8.381, 11.528], [0.006, 0.01, 11.535], [0.011, 4.207, 11.525], [-6.314, 6.303, 11.741], [-2.086, 2.142, 11.732], [-2.094, 6.25, 11.722], [-6.317, 10.428, 11.737], [-10.43, 10.524, 11.731], [-6.298, 6.29, 9.642], [-2.092, 2.105, 9.64], [-2.099, 6.286, 9.636], [-6.299, 10.476, 9.641], [2.104, 2.103, 9.642], [-8.393, 6.284, 9.656], [0.002, 6.291, 9.652], [-4.198, 6.287, 9.661], [-8.384, 10.479, 9.63], [0.008, 2.095, 9.661], [-6.293, 8.381, 9.641], [-2.094, 4.195, 9.626], [-6.295, 4.192, 9.66], [-10.485, 8.384, 9.682], [2.102, 4.201, 9.654], [-8.387, 8.387, 7.491], [-4.193, 4.193, 7.491], [-4.193, 8.387, 7.491], [0.0, 0.0, 7.491], [-0.0, 4.193, 7.491], [-6.29, 6.29, 7.491], [-2.097, 2.097, 7.491], [-2.097, 6.29, 7.491], [-6.29, 10.483, 7.491], [2.097, 2.097, 7.491], [-6.29, 6.29, 5.516], [-2.096, 2.097, 5.516], [-2.096, 6.29, 5.516], [-6.29, 10.483, 5.516], [2.097, 2.097, 5.516], [-8.387, 6.29, 5.502], [-0.0, 6.29, 5.502], [-4.194, 6.29, 5.502], [-8.387, 10.483, 5.502], [-0.0, 2.097, 5.502], [-6.29, 8.386, 5.5], [-2.097, 4.193, 5.5], [-2.097, 8.386, 5.5], [-10.483, 8.386, 5.5], [2.096, 4.193, 5.5], [-2.131, 10.514, 13.61], [0.27, 12.288, 15.13], [-4.932, 12.299, 15.222], [-2.194, 14.53, 13.589], [-8.232, 13.19, 15.098], [-6.174, 14.753, 13.573], [-10.455, 14.829, 13.594], [-7.817, 16.879, 15.122], [-12.997, 16.534, 15.092], [-10.502, 18.742, 13.557], [-0.826, 10.292, 16.968], [-2.191, 7.771, 17.237], [-2.477, 12.417, 16.495], [-4.354, 10.054, 17.022], [-6.153, 13.991, 16.995], [-7.338, 10.999, 16.741], [-8.813, 15.344, 17.101], [-9.912, 12.619, 17.135], [-10.626, 17.581, 16.441], [-12.003, 14.756, 17.042], [-2.876, 10.088, 19.386], [0.479, 11.346, 19.386], [-5.392, 11.765, 19.386], [-2.037, 13.023, 19.386], [-7.908, 13.442, 19.386], [-4.553, 14.7, 19.386], [-10.424, 15.12, 19.386], [-7.069, 16.378, 19.386], [-12.94, 16.797, 19.386], [-9.585, 18.055, 19.386], [-1.198, 10.717, 21.843], [-2.037, 7.781, 21.843], [-3.714, 12.394, 21.843], [-4.553, 9.459, 21.843], [-6.23, 14.071, 21.843], [-7.069, 11.136, 21.843], [-8.746, 15.748, 21.843], [-9.585, 12.813, 21.843], [-11.262, 17.426, 21.843], [-12.101, 14.491, 21.843]]}, "structure_relaxed_by_DFT": {"cell_angstrom": [[4.193, 4.193, 0.0], [-12.58, 8.387, 0.0], [0.0, 0.0, 27.343]], "elements": ["Ba", "Ba", "Ba", "Ba", "Ba", "O", "O", "O", "O", "O", "Zr", "Zr", "Zr", "Zr", "Zr", "O", "O", "O", "O", "O", "O", "O", "O", "O", "O", "Ba", "Ba", "Ba", "Ba", "Ba", "O", "O", "O", "O", "O", "Zr", "Zr", "Zr", "Zr", "Zr", "O", "O", "O", "O", "O", "O", "O", "O", "O", "O", "Li", "Li", "Li", "Li", "Li", "Li", "Li", "Li", "Li", "Li", "Li", "Li", "Li", "Li", "Li", "Li", "Li", "Li", "Li", "Li", "Li", "Li", "Li", "Li", "Li", "Li", "Li", "Li", "Li", "Li", "Li", "Li", "Li", "Li", "Li", "Li", "Li", "Li", "Li", "Li"], "positions_angstrom": [[-8.387, 8.374, 11.567], [-4.196, 4.196, 11.548], [-4.202, 8.378, 11.562], [0.015, 0.008, 11.568], [0.012, 4.206, 11.552], [-6.308, 6.321, 11.722], [-2.09, 2.172, 11.716], [-2.098, 6.222, 11.699], [-6.335, 10.413, 11.719], [-10.4, 10.531, 11.712], [-6.295, 6.291, 9.654], [-2.09, 2.107, 9.652], [-2.096, 6.284, 9.642], [-6.296, 10.475, 9.651], [2.11, 2.104, 9.653], [-8.392, 6.285, 9.64], [0.004, 6.298, 9.632], [-4.198, 6.287, 9.635], [-8.382, 10.487, 9.597], [0.012, 2.096, 9.651], [-6.292, 8.381, 9.609], [-2.088, 4.195, 9.587], [-6.296, 4.191, 9.65], [-10.478, 8.386, 9.665], [2.1, 4.204, 9.636], [-8.387, 8.387, 7.491], [-4.193, 4.193, 7.491], [-4.193, 8.387, 7.491], [0.0, 0.0, 7.491], [0.0, 4.193, 7.491], [-6.29, 6.29, 7.491], [-2.097, 2.097, 7.491], [-2.097, 6.29, 7.491], [-6.29, 10.483, 7.491], [2.097, 2.097, 7.491], [-6.29, 6.29, 5.516], [-2.096, 2.097, 5.516], [-2.096, 6.29, 5.516], [-6.29, 10.483, 5.516], [2.097, 2.097, 5.516], [-8.387, 6.29, 5.502], [-0.0, 6.29, 5.502], [-4.194, 6.29, 5.502], [-8.387, 10.483, 5.502], [-0.0, 2.097, 5.502], [-6.29, 8.386, 5.5], [-2.097, 4.193, 5.5], [-2.097, 8.386, 5.5], [-10.483, 8.386, 5.5], [2.096, 4.193, 5.5], [-2.141, 10.511, 13.624], [0.302, 12.258, 15.082], [-4.933, 12.375, 15.181], [-2.181, 14.538, 13.603], [-8.24, 13.228, 15.061], [-6.145, 14.76, 13.579], [-10.457, 14.858, 13.608], [-7.781, 16.854, 15.089], [-13.046, 16.57, 15.058], [-10.484, 18.734, 13.546], [-0.818, 10.267, 16.935], [-2.211, 7.736, 17.202], [-2.434, 12.427, 16.355], [-4.316, 10.099, 16.897], [-6.176, 13.978, 16.973], [-7.341, 10.995, 16.656], [-8.818, 15.364, 17.067], [-9.884, 12.606, 17.102], [-10.602, 17.573, 16.308], [-11.99, 14.77, 16.971], [-2.893, 10.08, 19.345], [0.462, 11.338, 19.345], [-5.409, 11.758, 19.345], [-2.054, 13.016, 19.345], [-7.925, 13.435, 19.345], [-4.57, 14.693, 19.345], [-10.441, 15.112, 19.345], [-7.086, 16.37, 19.345], [-12.957, 16.79, 19.345], [-9.602, 18.047, 19.345], [-1.216, 10.709, 21.801], [-2.054, 7.774, 21.801], [-3.732, 12.386, 21.801], [-4.57, 9.451, 21.801], [-6.248, 14.064, 21.801], [-7.086, 11.128, 21.801], [-8.764, 15.741, 21.801], [-9.602, 12.806, 21.801], [-11.279, 17.418, 21.801], [-12.118, 14.483, 21.801]]}, "notes_on_the_results": {"warnings": ["The first layer's atoms have moved sideways against one another by 0.8 Å in rms, so that layer has turned or rearranged under the rest of the film, and the results are for that structure. In PET-MAD this placing takes 0.70 J/m² to part, against a median of 0.69 for all 16."]}, "run_times": ["search of a film's placings with PET-MAD (90 atoms): 85 s on 16 vCPUs (AMD EPYC).", "r²SCAN+rVV10 relaxation of a slab, 5 runs (40 to 90 atoms): 31 to 746 s each on 16 vCPUs (AMD EPYC, Intel Xeon).", "r²SCAN+rVV10 levels of a slab (90 atoms): 40 s on 16 vCPUs (AMD EPYC)."]}